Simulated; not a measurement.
{"formula": "LaLu0.125Sc0.875O3", "space_group": "Pnma", "property": "random alloy", "of": {"alloy": "LaLu1-xScxO3", "x": 0.875}, "method": {"name": "r²SCAN on a special quasirandom cell of 120 atoms, at 0 K and without the entropy of mixing; the gap is HSE06's without spin–orbit coupling, self-consistent on one k-point, plus what a dense mesh adds in the end members, and with degenerate band edges averaged", "program": "The DFT code, and icet 4.0 for the arrangement", "known_error": "In our tests on crystals other than halides to which it gave 4 to 6 eV, HSE06 missed 14 measured band gaps by 0.4 eV on average, nearly always too narrow, and 28 edges of absorption by as much, either way."}, "notes": ["A point with no name holds a band edge of an end member, and in the alloy may lie on a valley's slope.", "In our tests two codes' mixing energies differed by up to 1.3 meV per atom, which here would be 0.06 eV in the interaction parameter.", "The cell holds only 3 Lu atoms, so it is a rough stand-in for a random alloy, above all for the bowing.", "The distances are means over each shared site's 6 nearest atoms.", "Coordinates of k are in the reciprocal axes of the conventional cell."], "caution": "Some of these results are doubtful; see the notes after them.", "values": {"band_gap_eV": 5.86, "band_gap_with_spin_orbit_eV": 5.6, "gap_type": null, "valence_top_at": "Γ", "conduction_bottom_at": "Γ", "gaps_to_the_conduction_edge_at_other_points_eV": {"near k = (0.05, 0.04, 0.25)": 5.97, "zone-boundary point k = (0.5, 0, 0.5)": 6.26}, "bowing_at_this_x_eV": 0.5, "bowing_with_spin_orbit_eV": 2.53, "end_members_gaps_in_this_structure_eV": {"LaLuO3": 6.32, "LaScO3": 5.85}, "mixing_energy_meV_per_atom": 3.5, "interaction_parameter_eV_per_shared_site": 0.158, "formation_energy_eV_per_atom": -3.823, "density_g_per_cm3": 6.11, "volume_Å3_per_atom": 13.49, "volume_above_vegards_law_percent": 0.1, "mean_nearest_neighbour_distances_Å": {"Lu–O": 2.18, "Sc–O": 2.11}}, "structure": {"cell": {"a": 5.825, "b": 8.132, "c": 5.696}, "sites": [["La", "4c", 0.045, 0.25, 0.4886], [{"Lu": 0.125, "Sc": 0.875}, "4a", 0, 0, 0], ["O", "4c", 0.4654, 0.25, 0.6009], ["O", "8d", 0.2029, 0.5537, 0.7029]], "relaxed_in": "r²SCAN", "starting_structure": "one between the relaxed LaLuO3 and LaScO3, both begun in the structure of LaLuO3, which is a calculated one from the Materials Project"}, "ground_state": {"method": "r²SCAN", "program": "dft", "energy_above_hull_meV_per_atom": 3}, "notes_on_the_results": {"notes": ["The direct and indirect gaps are too close to tell which is the smaller.", "The gap with spin–orbit coupling is HSE06's, less the 0.26 eV that the coupling takes from r²SCAN's gap in this cell.", "The structure is the supercell's average, in LaLuO3's symmetry, and the atoms lie up to 0.12 Å from its sites. A learned potential took the relaxation's first steps, and DFT finished it.", "The formation energy is relative to double hcp La, hcp Sc (ferromagnetic in r²SCAN, unlike the real metal; the moments lower that metal by about 40 meV per Sc atom), hcp Lu (ferromagnetic in r²SCAN, unlike the real metal; the moments lower that metal by about 25 meV per Lu atom) and O₂ molecules."]}, "run_times": {"this_property": ["r²SCAN single point, 2 runs (20 atoms): 12 s (36 k-points, spin-polarised) and 17 s (144 k-points) on 4 vCPUs (AMD EPYC).", "r²SCAN relaxation (20 atoms, 36 k-points, 6 steps): 9 s on 16 vCPUs (AMD EPYC).", "r²SCAN single point with band energies (20 atoms, 36 k-points, bands at 72 k-points): 15 s on 16 vCPUs (AMD EPYC).", "r²SCAN single point with band energies (20 atoms, 36 k-points, bands at 4 k-points): 35 s on 4 vCPUs (Intel Xeon).", "The learned potential PET-MAD, first guess at the structure, which DFT may not use (20 atoms): 19 s on 4 vCPUs (AMD EPYC).", "r²SCAN single point, 4 runs (20 atoms): from 16 s (36 k-points, spin-polarised) to 25 s (48 k-points) on 4 vCPUs (AMD EPYC), summing to 82 s.", "r²SCAN relaxation (20 atoms, 36 k-points, 5 steps): 16 s on 4 vCPUs (AMD EPYC).", "r²SCAN relaxation (120 atoms, 2×2×2 k-mesh, 5 steps): 2.2 min on 16 vCPUs (AMD EPYC).", "r²SCAN single point with band energies, 2 runs: 9 s (20 atoms, 36 k-points, bands at 72 k-points) and 54 s (120 atoms, 1 k-point, bands at 7 k-points) on 16 vCPUs (AMD EPYC).", "r²SCAN single point with band energies, 4 runs (20 atoms): from 7 s (6 k-points, bands at 4 k-points) to 15 s (36 k-points, bands at 19 k-points) on 4 vCPUs (AMD EPYC), summing to 43 s.", "The learned potential PET-MAD, relaxations of the shaken end members, with the choice of their supercell (120 atoms): 88 s on 4 vCPUs (AMD EPYC).", "HSE06 single point with band energies, 4 runs (20 atoms, bands at 4 k-points): from 21 s (24 k-points) to 32 s (6 k-points) on 16 vCPUs (AMD EPYC), summing to 1.8 min.", "icet and the learned potential PET-MAD, search for a special quasirandom structure, and its relaxation to start DFT from (120 atoms): 79 s on 4 vCPUs (AMD EPYC).", "r²SCAN+SOC single point with band energies, 2 runs (20 atoms, 6 k-points, bands at 4 k-points): 22 to 25 s each on 4 vCPUs (AMD EPYC).", "r²SCAN+SOC single point with band energies (120 atoms, 1 k-point, bands at 1 k-point): 1.8 min on 16 vCPUs (AMD EPYC).", "HSE06 single point with unfolded bands (120 atoms, 1 k-point, bands at 4 k-points): 49 min on 16 vCPUs (AMD EPYC).", "Together these used 16 vCPU-hours.", "Its runs, timed or not, include those on its pure end members."]}}